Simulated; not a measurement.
{"step": "Al(CH3)2Cl* → Al(CH3)2* + Cl*", "covered_by": "Al*, 16 in the cell, or 15.8 a nm²", "face": "RhAl(110)", "about": "Part of a network of reactions for the thermal atomic layer deposition of RhAl on itself. The slab was cut from the crystal at rev-vdW-DF2's lattice (a = 2.990 Å), and is 6.4 Å thick, with its lowest 50% of atoms held and Al and Rh outermost. In rev-vdW-DF2 it had the lowest surface energy of 8 endings of 5 low-index faces that aren't polar, each in its smallest cell, at chemical potentials midway between those of the film's equilibria with its two neighbouring solids. In rev-vdW-DF2's tests of this slab with Cl, CO and an adatom, a finer k-mesh than the energies' moved an energy of adsorption by up to 0.04 eV (2.3%), a wider cell (where the site was the same) by 0.009 eV (0.5%), and more held layers by 0.06 eV (3.7%), where the percentages are of those energies' mean size.", "method": "Plane-wave PAW DFT in our DFT code. rev-vdW-DF2 made the structures and vibrations, from starts that learned potentials proposed, and r²SCAN+rVV10, optB88-vdW and RPBE are single points on those structures. optB88-vdW is close kin to rev-vdW-DF2, so their agreement shows little. RPBE has no dispersion, so it binds large fragments too weakly, to the slab and to each other. A star marks what is adsorbed. Energies are electronic, with no zero-point energy unless they say so. PET-MAD ran with D3 dispersion. The slab is Al32Rh32, with its lowest 32 atoms held, in a cell of 1.01 nm² by 25 Å, with a dipole correction. Its k-mesh is 2×2 shifted for structures and 3×3 for energies, which are extrapolated from a Gaussian smearing of 0.2 eV. Each energy had a search for lower electronic states. rev-vdW-DF2's also tested for a magnet, and the other methods have spin only where it found one. In a bond or a structure the slab's atoms are marked (s) and the layer's (l), and z is from the slab's highest atom under the layer alone. Atoms count as bonded within 1.22 times the sum of their covalent radii plus 0.1 Å, and hollows of different stacking aren't told apart. Wavenumbers are with the slab held still, so by the reduced mass the stretch of a bond to one of its atoms is too low, by up to about half where that atom is much the lighter. The layer is held still too, so the stretch of a heavy atom's bond to one of its light atoms can be several times too low. The layer serves as the surface. Its atoms stay near their places in the lowest arrangement found in which all touch the slab, and none of the slab's moves by over about 1.8 Å. Each energy is taken against that layer alone. Whatever the equation names is added to the whole layer. Whether such a layer would form, or last at a process's temperature, isn't tested here. Each reactant and product is at its lowest found, in a cell of its own with the whole layer.", "the_layer_alone_in_rev-vdW-DF2": {"copies_by_their_bonds": {"Al to 1 Al and 1 Rh": 4, "Al to 1 Al and 2 Rh": 4, "Al to 2 Al and 1 Rh": 4, "Al to 2 Al": 2, "Al to 2 Al and 2 Rh": 2}, "contacts_of_bonding_length_between_copies": {"Al–Al": 48}}, "search": "The learned potential PET-MAD began 18 scans and 40 guesses with the bonds half made, and refined the lowest. DFT tried 3 of its lowest paths, and a lower one may exist. Moves between sites are taken to be faster than the step.", "known_errors": ["Against 15 barriers of small molecules on Ru, Rh, Ir and NiAl, derived from measurements (three are those of functionals that match molecular beams, one of them RPBE), the mean absolute error was 0.41 eV (46% of the mean size) in rev-vdW-DF2, 0.50 (55%) in r²SCAN+rVV10, 0.35 (39%) in optB88-vdW and 0.16 (18%) in RPBE. On average rev-vdW-DF2 put the 7 from the gas 0.56 eV (77%) too low, the 5 splittings on the surface 0.29 eV (31%) too low and the 3 recombinations 0.28 eV (22%) too high. In rev-vdW-DF2, 29 differences between them of over 0.2 eV (0.87 on average) were 58% off, and 86% had the right sign. So rev-vdW-DF2 missed our pass mark (0.2 eV and 25%, with differences under 50% off and 85% right in sign). RPBE met it. Trends between faces are barely tested. No measured case had a halogen, a precursor or a large ligand, or was on Mo or a silicide.", "In all 26 whole reactions that were checked against tabulated enthalpies (of metal halides, carbonyls and RuO₄), all four methods put the way from the gaseous precursor to the film too far uphill, by a mean 1.6 to 1.9 eV a molecule (47% to 57% of the mean size). Their spread doesn't show this error, and how it's shared among the steps is unknown.", "That check is of clean faces. Among spectators only two values were checked, water's binding among O on Ru and CO's barrier to burning among O on Rh (with 0.44 of a layer, against the measured 0.5), and the mean absolute error was 0.18 eV (20% of the mean size) in rev-vdW-DF2, 0.33 (37%) in r²SCAN+rVV10, 0.18 (21%) in optB88-vdW and 0.27 (30%) in RPBE. These are too few for a pass.", "A lower arrangement may exist. A fragment that is no step's reactant has seldom had such a start.", "Of 161 random states and tops on covered faces, a search twice as long from another seed found one lower by over 0.1 eV for 29 (18%), by 1.12 eV at most, and only a higher one for 25. It found one for 1 of the 2 that had none.", "In 14 random cases with no spin in the narrower cells, VASP's r²SCAN+rVV10 gave the saddles' heights over their two ends within 0.008 eV of this program's on average (1.0% of their mean size), and 0.04 eV at worst."], "outcome": "The top is a saddle that was converged on DFT's forces, with a negative curvature along its mode. DFT relaxations from its two sides gave the structures before and after it. Those could stop at 0.05 eV/Å, so either may be a shelf and no true minimum.", "top_above_the_reactants_eV": {"covered": {"rev-vdW-DF2": 0.27, "r²SCAN+rVV10": 0.3, "optB88-vdW": 0.27, "RPBE": 0.21, "range": "0.09 eV, 34% of their mean size (0.03 eV without RPBE)"}, "clean": {"rev-vdW-DF2": 0.09, "r²SCAN+rVV10": 0.03, "optB88-vdW": 0.12, "RPBE": 0.14}}, "top_above_the_free_molecule_eV": {"covered": {"rev-vdW-DF2": -1.05, "r²SCAN+rVV10": -1.01, "optB88-vdW": -1.13, "RPBE": -0.27, "range": "0.86 eV, 99% of their mean size (0.12 eV without RPBE)", "signs": "agree"}, "clean": {"rev-vdW-DF2": -1.53, "r²SCAN+rVV10": -1.83, "optB88-vdW": -1.45, "RPBE": -0.42}}, "rise_of_the_top_from_the_clean_face_eV": {"rev-vdW-DF2": 0.49, "r²SCAN+rVV10": 0.82, "optB88-vdW": 0.32, "RPBE": 0.14, "range": "0.68 eV, 154% of their mean size (0.50 eV without RPBE)", "signs": "agree"}, "rates": {"about": "By transition-state theory, at kT/h over the highest in free energy of the top and the two sides, with no tunnelling, diffusion or count of equivalent paths. Where two fragments meet, a constant is per site, and is to be multiplied by both coverages. The adsorbate's atoms vibrate harmonically on a rigid slab, with imaginary modes and those under 50 cm⁻¹ raised to that, which understates the entropy of what is loosely bound. They leave out the layer's own vibrations and the entropy of its arrangements. The products apart have no energy here, so no rise to them is counted.", "°C": [200, 300, 400], "forward": {"rev-vdW-DF2_zero_point_change_to_the_top_eV": -0.02, "rev-vdW-DF2_prefactor_over_the_top_at_300_°C_per_s": "1.5e+13", "log10_rate_constant_per_s": {"rev-vdW-DF2": [10.5, 11.0, 11.3], "r²SCAN+rVV10": [10.2, 10.8, 11.2], "optB88-vdW": [10.5, 11.0, 11.3], "RPBE": [11.2, 11.5, 11.8], "range": [1.0, 0.7, 0.6], "range_without_RPBE": [0.3, 0.2, 0.1]}}, "from_the_gas": {"about": "Of an ideal gas that is trapped at every collision, and then either leaves or takes this step, on 15 sites a nm².", "collisions_per_site_and_s_at_10_Pa": [8400.0, 7600.0, 7000.0], "log10_chance_per_collision": {"rev-vdW-DF2": [0.0, 0.0, 0.0], "r²SCAN+rVV10": [0.0, 0.0, 0.0], "optB88-vdW": [0.0, 0.0, 0.0], "RPBE": [-1.9, -2.3, -2.5], "range": [1.9, 2.3, 2.5], "range_without_RPBE": [0.0, 0.0, 0.0]}}}, "in_rev-vdW-DF2": {"apart": {"Al(CH3)2Cl*": "Al to 1 Al; Cl to 1 Al", "Al(CH3)2*": "Al to 3 Al; C to 1 Al"}, "along_the_path": {"before": {"eV_against_the_top_on_the_structures_mesh": -0.11, "parting_Al1–Cl10_Å": 2.4, "bonded": "Al to 2 Al; Cl to 1 Al"}, "top": {"eV_against_the_top_on_the_structures_mesh": 0.0, "parting_Al1–Cl10_Å": 3.19, "bonded": "Al to 3 Al; Cl to 1 Al"}, "after": {"eV_against_the_top_on_the_structures_mesh": -0.02, "parting_Al1–Cl10_Å": 3.89, "bonded": "Al to 3 Al; Cl to 1 Al"}}, "at_the_top": {"bonds_to_the_slab_Å": {"Al1–Al(l)": [2.72, 3.03, 3.12], "Cl10–Al(l)": [2.19]}, "own_bonds_Å": {"Al1–C2": 1.99, "Al1–C6": 1.98}, "bader_charge_e": -0.59, "bader_charges_e": {"Al1": 1.69, "C2": -0.73, "C6": -0.71, "Cl10": -0.83}, "work_function_eV": {"the_layer_alone": 4.21, "with_it": 4.68}, "wavenumbers_cm-1": "54i 41 49 55 76 95 106 135 136 150 211 287 542 569 590 639 643 701 1163 1171 1381 1387 1391 1399 2915 2918 2983 2988 2995 3002", "structure_Å": "Al1 0.00 0.00 4.44; C2 1.27 -1.12 5.47; H3 0.74 -1.36 6.41; H4 2.17 -0.53 5.75; H5 1.62 -2.08 5.05; C6 -0.83 1.45 5.50; H7 -0.99 1.08 6.52; H8 -1.81 1.81 5.14; H9 -0.16 2.32 5.55; Cl10 -2.49 -1.69 5.51; Al(l) 1.13 1.42 2.01; Al(l) 2.16 -0.98 2.41; Al(l) -0.98 -0.39 1.94; Al(l) -2.70 -2.06 3.36"}}, "notes_on_the_results": {"doubts": ["The top moves an atom of the slab or the layer by 0.95 Å, so it doesn't simply lie on the face as that was cut."]}, "run_times": ["a search for a fragment's layers with the learned potential PET-MAD (84 atoms): 952 s on 16 vCPUs (AMD EPYC).", "anneals by molecular dynamics, and relaxations with a learned potential, and not DFT (80 atoms): 127 s on one shared H100.", "relaxations with a learned potential, and not DFT (80 atoms): 1 s on one shared H100.", "rev-vdW-DF2 relaxation of a slab in our DFT code, 3 runs (80 atoms): 39 to 74 s each on 16 vCPUs (AMD EPYC, Intel Xeon).", "rev-vdW-DF2 single point on a slab in our DFT code, with a search for lower electronic states, 4 runs (80 to 90 atoms): 18 to 289 s each on 16 vCPUs (AMD EPYC, Intel Xeon).", "a search for a fragment's poses with the learned potential PET-MAD (90 atoms): 643 s on 16 vCPUs (AMD EPYC).", "a search for a step's saddles with the learned potential PET-MAD (90 atoms): 588 s on 16 vCPUs (Intel Xeon).", "rev-vdW-DF2 search for a saddle and its ends in our DFT code, with the learned potential PET-MAD choosing the steps (90 atoms): 1,590 s on 16 vCPUs (Intel Xeon).", "r²SCAN+rVV10 single point on a slab in our DFT code, with a search for lower electronic states, 2 runs (80 to 90 atoms): 91 to 97 s each on 16 vCPUs (AMD EPYC).", "optB88-vdW single point on a slab in our DFT code, with a search for lower electronic states, 2 runs (80 to 90 atoms): 45 to 77 s each on 16 vCPUs (Intel Xeon).", "RPBE single point on a slab in our DFT code, with a search for lower electronic states, 2 runs (80 to 90 atoms): 30 to 141 s each on 16 vCPUs (AMD EPYC, Intel Xeon).", "rev-vdW-DF2 force constants of an adsorbate by finite differences in our DFT code, 2 runs (90 atoms): 315 to 558 s each on 16 vCPUs (AMD EPYC, Intel Xeon)."]}